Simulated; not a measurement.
{"conductor": "Al (fcc)", "fault": "extrinsic stacking fault on (1 1 1), with the vector 1/6[1 1 -2] on each of two planes", "series": ["Planar faults in Al (fcc)", "The extrinsic stacking fault on (1 1 1), with the vector 1/6[1 1 -2] on each of two planes, in fcc conductors"], "method_of_the_energies": "Plane-wave PAW DFT in our DFT code, at 0 K, without vibrations or spin–orbit coupling. The periodic cell has 20 atoms, and two faults about 23 Å apart, which an inversion makes alike. r²SCAN relaxed its atoms (to 0.015 eV/Å, on a coarser mesh, and without the program's test for saddles) and its third vector. The energies are single points on a mesh of 3,744 k-points in the whole zone, in 2 layers along the normal, with a Gaussian smearing of 0.15 eV extrapolated to none, and with the search for lower electronic states on. Those in PBEsol and RPBE are on r²SCAN's structures, scaled evenly to each method's own bulk volume. The plane waves fade out smoothly around 450 eV in r²SCAN, 450 eV in PBEsol and 450 eV in RPBE. The fault's energy is the excess over the perfect crystal, on the same k-points in the plane, so that much of their error cancels.", "method_of_the_resistance": "Landauer transmission at zero bias between two semi-infinite perfect crystals, from plane-wave PAW DFT in our DFT code, in r²SCAN, PBEsol and LAK (the meta-GGA of Lebeda, Aschebrock and Kümmel), all on one structure. The junction's potential comes from a slab of 25 atoms, with about 15 Å or more of each crystal, k-points that span 38 Å or more, a Gaussian smearing of 0.1 eV and no search for lower electronic states. The program then solved that slab again with Fermi–Dirac occupations at 300 K, on k-points that it chose for an error of 2% in the resistance (784 inequivalent ones in r²SCAN, where the table of runs counts the first run's). Each crystal's potential comes from a bulk run of its own. The plane waves fade out smoothly around 300 eV in r²SCAN, 300 eV in PBEsol and 570 eV in LAK. The conductance per area, G, is averaged over the electrons' energies at 300 K, with the atoms at rest, and is summed over 3,618 inequivalent k-points in r²SCAN, which the program refined. With G₁ and G₂ the perfect crystals' ballistic conductances, the specific resistance is 1/G − (1/G₁ + 1/G₂)/2, a formula that takes the arriving electrons' directions to be randomised. 1 fΩ m² is 10⁻¹⁵ Ω m². The junction is one fault of the periodic cell, cut midway to the next on each side, and not relaxed again.", "structure_found_by": "The crystal above each of two neighbouring planes was moved by the vector. r²SCAN relaxed that from a shaken start, in its smallest repeat. So it's the sharp fault, with no search for a wider or rebuilt one.", "tests": "For four faults in Cu, Ru and NiAl, a cell about 1.5 times as long, on finer meshes, changed the energy by under 1% and the resistance by under 3%. On 15 ordered grain boundaries in 11 conductors, 25 Å of each crystal in the slab changed the resistance by at most 0.5%. As a second code, SIESTA with TBtrans repeated 21 of our smaller general boundaries and faults in PBEsol, on the same structures and by the same formula. Of those, 9 had guests, and all were drawn at random. Our DFT code's whole resistance differed from SIESTA's by a median 0.9%, and by at most 19%.", "lab_check": "This method missed its lab check. Aluminium's coherent twin resisted 9 times as much as in its one measurement, in each of two programs. Stacking faults in Al and Au differed from uncertain measurements by a factor of 1.5 on average. These energies haven't been compared with measurements.", "geometry": {"r²SCAN_lattice_constants_A": [3.995, 3.995, 3.995], "further_slide_as_it_relaxed_A": 0.0}, "energy_J_m2": {"r²SCAN": 0.138, "PBEsol": 0.115, "RPBE": 0.109}, "resistance": {"r²SCAN": {"specific_resistance_fOhm_m2": 0.131, "conductance_per_fOhm_m2": 1.184, "perfect_crystal's_ballistic_conductance_per_fOhm_m2": 1.4, "percent_of_channels_reflected": 15.5, "program's_estimate_of_the_k_sum's_error_in_the_conductance_percent": 0.8}, "PBEsol": {"specific_resistance_fOhm_m2": 0.117, "conductance_per_fOhm_m2": 1.257, "perfect_crystal's_ballistic_conductance_per_fOhm_m2": 1.47, "percent_of_channels_reflected": 14.7, "program's_estimate_of_the_k_sum's_error_in_the_conductance_percent": 0.8}, "LAK": {"specific_resistance_fOhm_m2": 0.13, "conductance_per_fOhm_m2": 1.166, "perfect_crystal's_ballistic_conductance_per_fOhm_m2": 1.37, "percent_of_channels_reflected": 15.1, "program's_estimate_of_the_k_sum's_error_in_the_conductance_percent": 0.8}}, "its_range_across_methods_as_percent_of_their_mean": 11.1, "resistivity_that_one_such_fault_across_a_line_every_10_nm_would_add_uOhm_cm": {"r²SCAN": 1.31, "PBEsol": 1.17, "LAK": 1.3}, "copper_by_the_same_methods": {"of": "the same fault", "specific_resistance_fOhm_m2": {"r²SCAN": 0.0333, "PBEsol": 0.0359, "LAK": 0.0344}, "this_one's_over_that": {"r²SCAN": 3.9, "PBEsol": 3.3, "LAK": 3.8}}, "the_fault": {"about": "In r²SCAN, against the perfect crystal with as many atoms. An atom is disturbed if its dozen or so nearest neighbours lie, as a root mean square, over 0.28 Å from their places on either side.", "repeat's_area_A2": 6.9, "excess_volume_A3_per_A2": 0.04, "disturbed_atoms_per_nm2": 43.4, "thickness_of_their_layer_A": 4.6, "change_in_pairs_within_3.41_A_per_nm2": {"Al–Al": 0.0}, "shortest_distances_A": {"Al–Al": {"here": 2.82, "in_the_bulk": 2.82}}, "roomiest_hole's_distance_to_its_atoms_A": {"here": 2.0, "in_the_bulk": 2.0}}, "structure": {"repeat_in_the_plane_A": [[2.8246, 0.0, 0.0], [1.4123, 2.4462, 0.0]], "lower_crystal": {"fills_the_heights_below_A": -1.153, "vectors_A": [[-1.4123, -2.4462, 0.0], [1.4123, -2.4462, 0.0], [0.0, -1.6308, 2.3063]], "atoms_A": [["Al", 0.0, 0.0, 0.0]]}, "atoms_between_A": [["Al", 0.0, 0.0, 0.0], ["Al", 1.412, 0.817, 2.307], ["Al", 2.823, 1.632, 4.615], ["Al", -0.002, 0.001, 6.915], ["Al", 1.408, 0.817, 9.236], ["Al", 2.817, 0.002, 11.553], ["Al", 2.817, 1.632, 13.869], ["Al", 2.816, 0.001, 16.191], ["Al", 1.403, 0.818, 18.49], ["Al", 2.815, 1.633, 20.798], ["Al", 2.813, 0.003, 23.105]], "upper_crystal": {"fills_the_heights_above_A": 24.258, "vectors_A": [[-1.4123, -2.4462, 0.0], [1.4123, -2.4462, 0.0], [0.0, -1.6308, 2.3063]], "atoms_A": [["Al", -0.011, 0.003, 23.105]]}}, "run_times": ["r²SCAN relaxation of the bulk, in our DFT code (1 atoms): 5 s on 16 vCPUs (AMD EPYC).", "r²SCAN relaxation of the faulted cell, in our DFT code (20 atoms): 9 s on one H200.", "r²SCAN single points of the grains' perfect crystals, in our DFT code, 2 runs (1 atoms): 16 to 17 s each on one H200.", "r²SCAN single point of the bicrystal, in our DFT code (20 atoms): 21 s on one H200.", "PBEsol relaxation of the bulk, in our DFT code (1 atoms): 5 s on 16 vCPUs (AMD EPYC).", "PBEsol single point of the bicrystal, in our DFT code (20 atoms): 15 s on one H200.", "PBEsol single points of the grains' perfect crystals, in our DFT code (1 atoms): 16 s on one H200.", "RPBE relaxation of the bulk, in our DFT code (1 atoms): 6 s on 16 vCPUs (AMD EPYC).", "RPBE single point of the bicrystal, in our DFT code (20 atoms): 19 s on one H200.", "RPBE single points of the grains' perfect crystals, in our DFT code (1 atoms): 15 s on one H200.", "r²SCAN transmission in our DFT code (25 atoms): 30 s on one H200.", "PBEsol transmission in our DFT code (25 atoms): 28 s on one H200.", "LAK transmission in our DFT code (25 atoms): 44 s on one H200."]}